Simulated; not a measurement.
{"formula": "Sc2O3", "space_group": "R-3", "property": "effective masses", "method": {"name": "r²SCAN without spin–orbit coupling or phonons, as the bare bands' conductivity masses, averaged over each edge's carriers at 300 K", "program": "The DFT code and BoltzTraP2 26.3.1", "known_error": "We have no test on bands as narrow as its holes', whose masses depend strongly on the functional, and whose real carriers often hop as small polarons, while in our tests the electrons' masses of 12 semiconductors were 8% off HSE06's."}, "notes": ["A carrier's mass is the harmonic mean over directions.", "The distance to the next band is the least at one k-point, among the states within 0.1 eV of the edge.", "Coordinates of k are in the reciprocal axes of the conventional cell.", "The remaining notes are on the crystal's structure and ground state.", "The gap in r²SCAN is typically 20 to 30% too narrow, by our tests."], "caution": "The crystal's structure or ground state is in some doubt; see the notes after the results.", "structure": {"cell": {"a": 5.385, "c": 14.69}, "sites": [["Sc", "3a", 0, 0, 0], ["Sc", "3b", 0, 0, 0.5], ["Sc", "6c", 0, 0, 0.2002], ["O", "18f", 0.0169, 0.3069, 0.0942]], "relaxed_in": "r²SCAN", "starting_structure": "a calculated one from the Alexandria database"}, "values": {"electron_mass_mₑ": 1.6, "electron_masses_by_direction_mₑ": {"in the ab plane": 1.7, "along c": 1.3}, "electron_density_of_states_mass_mₑ": 5.0, "effective_density_of_conduction_states_at_300_K_per_cm3": 2.8e+20, "conduction_bottom_at": "zone-boundary point k = (0, 0.5, 1)", "distance_to_the_next_conduction_band_eV": 0.47, "hole_mass_mₑ": 3.1, "hole_masses_by_direction_mₑ": {"in the ab plane": 2.5, "along c": 5.8}, "hole_density_of_states_mass_mₑ": 12, "effective_density_of_valence_states_at_300_K_per_cm3": 1.1e+21, "valence_top_at": "near k = (0.03, 0.03, 0.67)", "distance_to_the_next_valence_band_eV": 0.0}, "ground_state": {"method": "r²SCAN", "program": "dft", "energy_above_hull_meV_per_atom": 97, "magnetic_order": "none"}, "notes_on_the_results": {"notes": ["The remaining notes are on the crystal's structure and ground state.", "The crystal lies 97 meV per atom above another structure of this formula, a measured one (COD 4501808) in space group Ia-3."]}, "run_times": {"this_property": ["r²SCAN single point with band energies, 2 runs (10 atoms, 98 k-points): 4 s (bands at 1 k-point) and 5 s (bands at 74 k-points) on 4 vCPUs (AMD EPYC).", "r²SCAN single point with band energies, 4 runs (10 atoms, 98 k-points): from 7 s (bands at 297 k-points) to 8 s (bands at 320 k-points) on 16 vCPUs (AMD EPYC), summing to 29 s.", "BoltzTraP2, band interpolation and Boltzmann transport (10 atoms, 4 bands, 601 irreducible k-points): 8 s on 4 vCPUs (Intel Xeon).", "Together these used 8.9 vCPU-minutes."]}}